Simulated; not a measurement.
{"formula": "Ag2CdZn3Ga2S8", "space_group": "P1", "property": "Seebeck coefficient against doping and temperature", "of": {"carriers": "electrons"}, "method": {"name": "Boltzmann equation at a constant relaxation time, on HSE06's bands with spin–orbit coupling, as our own script fitted them to its levels and r²SCAN's", "program": "The DFT code and BoltzTraP2 26.3.1"}, "notes": ["BoltzTraP2 interpolated the bands from 227 k-points that symmetry leaves distinct, and misses further points near the edges by about 1 meV.", "Each mass is that of one parabolic band with as many electrons and the same conductivity or Seebeck coefficient.", "The values without an axis are for grains of all orientations side by side. In so low a symmetry the axes are the conductivity's principal ones, which are found anew at each doping and temperature.", "While one sign of carrier conducts, the coefficient depends on how the relaxation time changes with energy, and not on its length. The second set of values has scattering in proportion to the density of states, which in doped crystals missed measurements by more, nearly always falling short, and sometimes had the wrong sign.", "The highest power factor is sought among the dopings of 10¹⁷ to 10²¹ per cm³ that give the coefficient the carriers' own sign, and leave the Fermi level within 0.5 eV of the gap.", "Doping only moves the Fermi level in the static crystal's bands, which is crude at 10²¹ per cm³. Phonon drag and polarons are left out, and whether the crystal can be so doped or so heated isn't calculated.", "The remaining notes are on the crystal's structure and ground state.", "r²SCAN puts Cu's and Ag's filled d levels too high, so such a compound's gap is typically 0.6 to 1.1 eV too narrow, and can close."], "caution": "Some of these results are doubtful; see the notes after them.", "structure": {"cell": {"a": 6.421, "b": 6.683, "c": 7.917, "alpha": 90.15, "beta": 90.03, "gamma": 89.86}, "sites": [["Ag", "1a", 0, 0, 0], ["Ag", "1a", 0.4882, 0.3203, 0.515], ["Cd", "1a", 0.9903, 0.4999, 0.2605], ["Zn", "1a", 0.4889, 0.8412, 0.2557], ["Zn", "1a", 0.4868, 0.833, 0.7584], ["Zn", "1a", 0.9888, 0.4995, 0.7581], ["Ga", "1a", 0.4896, 0.3445, 1.0032], ["Ga", "1a", 0.985, 0.9879, 0.5137], ["S", "1a", 0.3424, 0.9647, 0.5087], ["S", "1a", 0.3532, 0.5067, 0.775], ["S", "1a", 0.3851, 0.5047, 0.2431], ["S", "1a", 0.3915, 0.0129, 0.0058], ["S", "1a", 0.8438, 0.3524, 0.9934], ["S", "1a", 0.8523, 0.8547, 0.2726], ["S", "1a", 0.8528, 0.823, 0.7412], ["S", "1a", 0.8839, 0.3138, 0.5241]], "relaxed_in": "r²SCAN", "starting_structure": "a calculated one from the Materials Project"}, "values": {"net_doping_per_cm3": [1e+18, 1e+19, 1e+20, 1e+21], "seebeck_coefficient_microvolt_per_K": {"300 K": [-286, -116, -30, null], "600 K": [-376, -189, -60, null], "900 K": [-431, -239, -87, null]}, "seebeck_coefficient_with_scattering_by_density_of_states_microvolt_per_K": {"300 K": [-238, -80, -13, null], "600 K": [-324, -142, -27, null], "900 K": [-376, -186, -44, null]}, "seebeck_coefficient_by_axis_microvolt_per_K": {"best conducting": {"300 K": [-287, -116, -30, null], "600 K": [-377, -189, -60, null], "900 K": [-431, -239, -87, null]}, "second": {"300 K": [-286, -116, -30, null], "600 K": [-376, -189, -60, null], "900 K": [-431, -239, -88, null]}, "third": {"300 K": [-286, -115, -30, null], "600 K": [-376, -189, -59, null], "900 K": [-431, -239, -87, null]}}, "conductivity_over_relaxation_time_1e18_per_ohm_m_s": {"300 K": [0.14, 1.3, 11, null], "600 K": [0.13, 1.3, 11, null], "900 K": [0.12, 1.2, 10, null]}, "conductivity_over_relaxation_time_by_axis_1e18_per_ohm_m_s": {"best conducting": {"300 K": [0.15, 1.5, 12, null], "600 K": [0.14, 1.4, 12, null], "900 K": [0.14, 1.3, 11, null]}, "second": {"300 K": [0.13, 1.3, 10, null], "600 K": [0.13, 1.2, 10, null], "900 K": [0.12, 1.2, 10, null]}, "third": {"300 K": [0.13, 1.3, 10, null], "600 K": [0.12, 1.2, 10, null], "900 K": [0.12, 1.2, 9.9, null]}}, "fermi_level_above_the_conduction_band_bottom_eV": {"300 K": [-0.02, 0.08, 0.35, null], "600 K": [-0.09, 0.05, 0.34, null], "900 K": [-0.19, 0.0, 0.33, null]}, "conductivity_mass_in_electron_masses": {"300 K": [0.2, 0.21, 0.26, null], "600 K": [0.21, 0.22, 0.26, null], "900 K": [0.23, 0.23, 0.27, null]}, "seebeck_mass_in_electron_masses": {"300 K": [0.2, 0.2, 0.22, null], "600 K": [0.2, 0.2, 0.22, null], "900 K": [0.21, 0.21, 0.22, null]}, "highest_power_factor_over_relaxation_time_1e10_W_per_m_K2_s": {"300 K": 1.8, "600 K": 4.9, "900 K": 8.8}, "doping_at_that_power_factor_per_cm3": {"300 K": 8e+18, "600 K": 2e+19, "900 K": 4e+19}, "seebeck_coefficient_at_that_power_factor_microvolt_per_K": {"300 K": -132, "600 K": -136, "900 K": -136}, "gap_of_these_bands_eV": 2.66}, "ground_state": {"method": "r²SCAN", "program": "dft", "energy_above_hull_meV_per_atom": 8, "magnetic_order": "none"}, "notes_on_the_results": {"notes": ["The bands are r²SCAN's, corrected by a fit to HSE06's own levels at 37 k-points. Near the edges the fit misses a point that is left out of it by about 2 meV, on average.", "The bands have a gap of 2.66 eV, against a gap of 2.00 eV in r²SCAN with spin–orbit coupling.", "Within 0.3 eV of their bottom, the conduction bands have minima at Γ (one valley).", "A null Seebeck coefficient at one doping is where the Fermi level would lie over 0.5 eV beyond the gap, which wasn't calculated."], "on_the_method": {"known_error": "In our only tests with gaps over 1 eV in r²SCAN, on three oxides and TiCoSb, whose gaps reach 2.2 eV, it fell short of all 14 measured coefficients, typically by a third."}}, "run_times": {"this_property": ["r²SCAN+SOC single point with band energies, 6 runs (16 atoms, 36 k-points): from 35 s (bands at 7 k-points) to 93 s (bands at 80 k-points) on 16 vCPUs (AMD EPYC), summing to 6.3 min.", "Gaussian-process model of a hybrid's correction to the bands, 3 runs: 2 to 3 s each on 4 vCPUs (AMD EPYC), summing to 7 s.", "HSE06+SOC single point with band energies, 3 runs (16 atoms, 12 k-points, light settings): from 2.4 min (bands at 9 k-points) to 3.5 min (bands at 12 k-points) on 32 vCPUs (AMD EPYC), summing to 8.6 min.", "BoltzTraP2, band interpolation and Boltzmann transport (16 atoms, 16 bands, 227 irreducible k-points): 25 s on 4 vCPUs (AMD EPYC).", "BoltzTraP2, band interpolation and search for valleys (16 atoms, 16 bands, 227 irreducible k-points): 15 s on 4 vCPUs (AMD EPYC).", "Together these used 6.3 vCPU-hours."]}}